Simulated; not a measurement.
{"film": "RhAl", "face": "RhAl(110)", "precursor": "RhCl3", "co_reactants": ["AlH(CH3)2"], "about": "A calculated cycle of thermal atomic layer deposition (ALD), in growth on one face of the film itself, so it says nothing of nucleation on another material. Its values are calculated, and use a measurement only where they say so. The precursor and the process may never have been tried, and volatility wasn't calculated. * marks an adsorbed species, (g) a gas and (s) a solid. Formulas show which atoms are joined, and no multiple bonds.", "caveat": "In rev-vdW-DF2's tests of this slab with Cl, CO and an adatom, a finer k-mesh than the energies' moved an energy of adsorption by up to 0.04 eV (2.3%), a wider cell (where the site was the same) by 0.009 eV (0.5%), and more held layers by 0.06 eV (3.7%), where the percentages are of those energies' mean size.", "series": ["Thermal ALD on RhAl(110) with AlH(CH3)2, in which the metal's precursor changes", "Thermal ALD on RhAl(110) from RhCl3, in which the co-reactant changes", "Thermal ALD from RhCl3 and AlH(CH3)2, in which the film or its face changes"], "conditions": "RhCl3 at 10 Pa for 2 s, then AlH(CH3)2 at 100 Pa for 10 s, each followed by 5 s in vacuum. Single RhCl3 units are in equilibrium with larger molecules, which are taken to land as such units with no barrier. Single AlH(CH3)2 units are in equilibrium with larger molecules, which are taken to land as such units with no barrier.", "method": {"slab": "The slab was cut from the crystal at rev-vdW-DF2's lattice (a = 2.990 Å), and is 6.4 Å thick, with its lowest 50% of atoms held and Al and Rh outermost. In rev-vdW-DF2 it had the lowest surface energy of 8 endings of 5 low-index faces that aren't polar, each in its smallest cell, at chemical potentials midway between those of the film's equilibria with its two neighbouring solids.", "dft": "Plane-wave PAW DFT in our DFT code. Each adsorbed fragment and each step was calculated alone on a slab about 11 to 14 Å wide. Learned potentials proposed poses and paths, and rev-vdW-DF2 gave the structures and the adsorbates' harmonic vibrations. r²SCAN+rVV10, optB88-vdW and RPBE are single points on those. optB88-vdW is close kin to rev-vdW-DF2, so their agreement shows little. RPBE has no dispersion, and can leave a molecule unbound on those structures, which acts as a false barrier to its landing, so its kinetics means little for bulky precursors.", "network": "The steps were listed by rule: the loss of each ligand, the scissions of small fragments, chosen transfers of H and of ligands, and the ways to volatile products. A step outside that list may be faster. A metal complex or silane that any of our cycles doses is taken only in the pose in which it lands, even where a step makes it on the face. Some have a form that is lower by 0.2 to about 2 eV, so such a step can be far too slow. No step here joins C* to C2*, which can matter. The co-reactant by itself runs on all this cycle's steps, which depend on the precursor's ligands, so its own deposit, and whether growth counts as self-limited, can differ greatly between cycles on one face.", "rates": "Harmonic transition-state theory, on the adsorbates' own modes less a saddle's lowest, with those under 50 cm⁻¹ raised to that, and ideal gases with their full entropy. There's no tunnelling, and equivalent paths count once. Diffusion and a molecule's landing in its adsorbed state are assumed to have no barrier. An atom joins or leaves a solid, with no barrier, as a bare adatom. On a flat face a lone one usually lies well above the solid, so the last ligand may leave more easily at a real step or island. A metal atom can also do so with one of the face's O, as at a kink, and in a further run with one halogen. Either can give etching, which may or may not be real. Where DFT's layers of a compound film's own elements, or of Al or Zn, gather into islands, atoms also pass straight between those and the solids, which can speed etching as well as growth, though a step's values are a lone adatom's. Other atoms first have to leave theirs.", "simulation": "Our own mean-field rate equations, with 15 sites a nm² and nothing fitted to measurements, ran from the clean face for up to 100 cycles. Residues can go on building up for thousands, so even a growth that isn't marked as still changing may later fall, or stop. By-products never return, one with a metal, Si or B but no C or H leaves no faster than its vapour pressure in that functional allows (where it isn't also a reactant, and the calculated solids and 100 Pa of O2 can make it up; RPBE's is often many powers of ten above the others', and can give false etching), and the face keeps its structure. In a cycle, residues stay on top and block the face, and a solid that their chemical potentials favour is only noted. The precursor was also run by itself, on the steps that all its cycles on this face share, and once more with its metal's carbides, nitrides, oxides and phosphides free to grow and one atomic layer of the film within reach. Any carbon of its own can also become graphite, with no barrier, in a third such run, and in no other. In those three its own O, and its N except on a nitride, are crowded as its other fragments are. No other solid has a surface of its own, so the model can miss the growth of an oxide that ends a real window. The cycles ended sooner only where they repeated exactly, or were very slow to integrate. Any others are marked as still changing if their deposit varied by over 5% plus 0.005 atoms a nm² in the last 30, unless they swing. A swing's mean can depend on the time steps. The metal and each calculated compound of the film's two elements can grow, with no barrier to nucleation or to mixing, though a bare metal atom reaches a compound only through its pure solid, and one atomic layer of the earlier film can react in each cycle, or in the whole of a reactant's run by itself. Many windows rest on that depth. Bare foreign adatoms that are under 1e-20 a site name no solid, unless the face also holds islands of them, or bare carbon chains.", "crowding": "A fragment's binding weakens as in DFT's layers of it, or of one with the same two or more atoms other than H, and steeply beyond the densest, which a small cell can make too sharp for a large ligand. Any other, and NH3, is raised by the layer's spreading pressure times its van der Waals footprint, and if it's volatile by at most its binding. Any attraction in DFT's layers is left out, unless single atoms gather into islands. A gas with a calculated vapour pressure counts as volatile above 1e-4 Pa, a sharp switch that can itself start or stop the growth. Only this cycle's own layers lend their curves, so another cycle on this face may crowd the same fragment differently. A molecule that may lie on top of the layer takes almost no room, so one that evaporates slowly can pile up past a layer. A metal complex's saddle is raised as its reactants are, and any other by the mean of its two sides. There are no hydrogen bonds between unlike species, so NH3 and H2O are hindered too much. In 5678 of our rev-vdW-DF2 calculations of a fragment or a saddle in a layer of another, made after this rule was chosen, the mean rise was 0.52 eV, and 0.80 eV by this rule, whose mean error was 0.50 eV (77% of the rises' mean size). 40% of those layers were of O, CO, Cl or F, and 75% on pure metals. A full layer can jam, since a step's products need their whole size in it, which can give a false lack of growth. Growth can be very sensitive to those sizes: making one residue 7% smaller cut one cycle's a hundredfold, and giving fragments that differ only in H their own sizes, in place of one, moved some onsets by over 200 K, in several functionals alike. The model also assumes that H crowds only H, that bare metal atoms crowd only each other, that a co-reactant's own O, N, halogen, Si, B, Al or Zn species crowd only each other (but for O beside a halide or oxide precursor), and that all the rest crowd each other. In DFT's layers those groups do crowd each other. The assumption stands in for a real layer's defects and for reactions on top of it, so the groups' amounts can add up to more than a real face holds. One further run has a single group."}, "checks_against_measurements": ["This model missed our pass mark against published processes (70% of each outcome right, and temperatures within 50 K, better than guessing their median and 75% in order). So did an earlier version, whose cases guided its changes. It ran at its own doses, on flat faces, and is fitted to no case, but wasn't built blind to any. Growth counted, self-limited or not, at any temperature that the paper tried, unless one foreign solid stayed favoured. The figures are rev-vdW-DF2's. Its new cases are too few for a pass. Of 6 processes that grew the metal, it grew it in 3, but all of those are just old cases with one more dose. In 6 that grew an oxide or a nitride, it grew no metal, but nothing else either. For 7 precursors, its temperatures of decomposition were a mean 219 K from the published ones (42% of the absolute temperature; +162 K with its sign), or 120 K (23%; +40 K) if their carbon can become graphite, against 85 K for guessing their median. Many of the published ones are only upper bounds, and one is disputed. On the old cases, which are no test of the changes, it grew the metal in 19 of the 24 that did (RPBE in 4, and rev-vdW-DF2 in 2 if every adsorbate crowds every other), and wrongly in 3 of the 11 that didn't. It was off by 78 K (16%; +58 K) in 18 lowest reported temperatures of growth, against 47 K for guessing, and by 267 K (50%; +255 K) in 8 of decomposition, or 126 K (24%; +37 K) with graphite, against 86 K. Temperatures outside 50 to 650 °C count as those ends, and without graphite 9 of the 15 precursors didn't decompose below 650 °C. Most of the processes that grew the metal burn the ligands of Ru, Rh or Ir, and none confirms the model's growth from a chloride, or of a silicide or an aluminide.", "Against the tabulated enthalpies of 26 whole reactions of 12 precursors (halides, carbonyls and RuO₄), for each molecule of precursor, the mean absolute error was 1.57 eV (47% of the mean size) in rev-vdW-DF2, 1.59 (47%) in r²SCAN+rVV10, 1.94 (57%) in optB88-vdW and 1.76 (52%) in RPBE. Every one was too far uphill in every method, so the methods' spread doesn't show this error. VASP repeated three of them in all but RPBE, and was a further 0.05 to 0.36 eV uphill (2% to 13% of the error). In rev-vdW-DF2, 93 differences between them of over 0.3 eV (5.1 on average) were 15% off, and 95% had the right sign. So rev-vdW-DF2 missed our pass mark (0.5 eV and 15%). For 3 that burn two precursors' ligands, the mean absolute error was 5.53 eV (8.9% of the mean size) in rev-vdW-DF2, 4.46 (7.1%) in r²SCAN+rVV10, 5.67 (9.1%) in optB88-vdW and 4.88 (7.8%) in RPBE. So rev-vdW-DF2 missed our pass mark (the same).", "Against 15 barriers of small molecules on Ru, Rh, Ir and NiAl, derived from measurements (three are those of functionals that match molecular beams, one of them RPBE), the mean absolute error was 0.41 eV (46% of the mean size) in rev-vdW-DF2, 0.50 (55%) in r²SCAN+rVV10, 0.35 (39%) in optB88-vdW and 0.16 (18%) in RPBE. On average rev-vdW-DF2 put the 7 from the gas 0.56 eV (77%) too low, the 5 splittings on the surface 0.29 eV (31%) too low and the 3 recombinations 0.28 eV (22%) too high. In rev-vdW-DF2, 29 differences between them of over 0.2 eV (0.87 on average) were 58% off, and 86% had the right sign. So rev-vdW-DF2 missed our pass mark (0.2 eV and 25%, with differences under 50% off and 85% right in sign). RPBE met it. Trends between faces are barely tested. No measured case had a halogen, a precursor or a large ligand, or was on Mo or a silicide.", "Against 9 binding energies of H, O and small molecules on Ru, Rh and Ir, derived from measurements, the mean absolute error was 0.33 eV (29% of the mean size) in rev-vdW-DF2, 0.49 (43%) in r²SCAN+rVV10, 0.33 (29%) in optB88-vdW and 0.29 (25%) in RPBE. In rev-vdW-DF2, all of them were too strong. RPBE's error is mostly that of NH₃ and two alkanes, which it binds too weakly or not at all. In rev-vdW-DF2, 7 differences between them of over 0.2 eV (0.61 on average) were 25% off, and 100% had the right sign. So rev-vdW-DF2 missed our pass mark (0.2 eV and 25%, with differences under 50% off and 85% right in sign). Trends between faces are barely tested. No measured case had a halogen, a precursor or a large ligand, or was on Mo or a compound."], "this_network": {"fragments": 48, "steps": {"with a saddle": 68, "with no saddle on their lowest proposed path": 4, "with an estimated top": 7, "dropped, since a fragment of theirs falls apart by itself": 1}, "layers": 11}, "how_steps_are_given": "Each functional's list is the reaction energy and the barrier (electronic, in eV), and log10 of the rate constant per second at 200, 300 and 400 °C. All are for the bare face, and count from reactants that lie apart, so crowding changes them. A rate is the constant times each reactant's coverage, and a landing's is for one site at its dose's pressure. The bonds and the prefactor are rev-vdW-DF2's, and the prefactor goes with the electronic barrier at 300 °C. The lists of fastest steps rank only scissions, chosen transfers and desorption, and not additions or most other reverse steps, which may be faster.", "cycle": {"simulation": "rev-vdW-DF2's at 125 °C", "outcome": "self-limited growth, off the film's composition, with solid C favoured", "its last cycle's balance for each Rh atom, to two figures, without traces but with side reactions, which an endless supply of gas can make huge": "0.97 [AlH(CH3)2]2(g) + 0.5 [RhCl3]2(g) + 0.34 AlH(CH3)2(g) → 0.093 RhAl(s) + 0.91 Rh(s) + 0.1 Al(CH3)3(g) + 1.4 Al(CH3)2Cl(g) + 0.77 Al(CH3)Cl2(g) + 0.07 C2H2(g) + 0.98 H2(g) + 0.65 CH4(g) + 0.086 HCl(g)", "route": "One closed route along that cycle's net flows, for one unit of Rh. Others run beside it, so its net reaction needn't be the balance.", "net": {"reaction": "3/4 [AlH(CH3)2]2(g) + 1/2 [RhCl3]2(g) → Rh(s) + 3/2 Al(CH3)Cl2(g) + 3/2 CH4(g)", "electronic energy, and free energy at 200, 300 and 400 °C with each gas at 1 bar, in eV": {"rev-vdW-DF2": [-5.52, -6.47, -6.67, -6.88], "r²SCAN+rVV10": [-5.58, -6.52, -6.73, -6.93], "optB88-vdW": [-5.41, -6.35, -6.56, -6.76], "RPBE": [-5.43, -6.38, -6.58, -6.78]}, "agreement": "The functionals agree on the sign at 300 °C, where they differ by up to 0.17 eV, or 3% of its mean size.", "by_other_methods": {"about": "Enthalpy at 298 K, partly from measurement. The gases and the solid's free atoms are in each method, in Gaussians, with rev-vdW-DF2's vibrations. The atoms condense by their elements' measured enthalpies of sublimation (CRC Handbook, 2000), and a compound forms from its elements in rev-vdW-DF2. It has no spin–orbit coupling, whose lowering of a heavy atom would put deposition further downhill. No rate or simulation uses it. Against the tabulated enthalpies of 12 reductions of gaseous halides and oxides by H₂, the mean absolute error was 0.46 eV (20% of the mean size) in ωB97M-V, 0.55 (23%) in ωB97M(2) and 0.35 (15%) in CCSD(T). So ωB97M-V missed our pass mark (0.5 eV and 15%). On the 26 reactions by which the slabs' methods were checked, the mean absolute error was 0.72 eV (21% of the mean size) in ωB97M-V, 0.85 (25%) in ωB97M(2) and 0.32 (9.4%) in CCSD(T). On the 3 that burn ligands, the mean absolute error was 1.68 eV (2.7% of the mean size) in ωB97M-V, 1.68 (2.7%) in ωB97M(2) and 0.32 (2.1%) in CCSD(T) (on the 1 that gave a value). No scored case had Rh or Ir.", "enthalpy_at_25_°C_eV": {"CCSD(T)": -6.31, "ωB97M-V": -6.39, "ωB97M(2)": -6.06}}}, "doses": [{"dose": "RhCl3", "sum": "1/2 [RhCl3]2(g) + 3/2 Al(CH3)* → Rh(s) + 3/2 Al(CH3)Cl2(g)", "steps": [{"step": "[RhCl3]2(g) → 2 RhCl3*", "times": "1/2", "rev-vdW-DF2": [-7.37, 0.0, 3.6, 3.5, 3.3], "r²SCAN+rVV10": [-7.99, 0.0, 3.6, 3.5, 3.4], "optB88-vdW": [-7.3, 0.0, 3.6, 3.5, 3.3], "RPBE": [-4.77, 0.0, 2.7, 0.6, -0.9]}, {"step": "RhCl3* → RhCl2* + Cl*, with no saddle by assumption", "note": "Many starts of RhCl3* fell apart as they relaxed on the learned potential PET-MAD, so the simulation lets it split and rejoin with no saddle, beside any path that has one. DFT didn't test that.", "reaction_energy_eV": {"rev-vdW-DF2": -0.93, "r²SCAN+rVV10": -0.91, "optB88-vdW": -0.92, "RPBE": -0.97}}, {"step": "RhCl2* → RhCl* + Cl*", "rev-vdW-DF2": [0.22, 0.35, 9.3, 10.0, 10.4], "r²SCAN+rVV10": [0.18, 0.36, 9.3, 9.9, 10.4], "optB88-vdW": [0.2, 0.33, 9.6, 10.2, 10.6], "RPBE": [0.19, 0.33, 9.6, 10.2, 10.6], "bonds_at_the_saddle": "Rh–Cl 2.99 Å", "log10_prefactor": 13.1}, {"step": "RhCl* → Rh* + Cl*", "rev-vdW-DF2": [-0.08, 0.11, 11.4, 11.6, 11.8], "r²SCAN+rVV10": [-0.1, 0.11, 11.5, 11.7, 11.8], "optB88-vdW": [-0.09, 0.1, 11.5, 11.7, 11.8], "RPBE": [-0.07, 0.12, 11.4, 11.6, 11.7], "bonds_at_the_saddle": "Rh–Cl 2.81 Å", "log10_prefactor": 12.6}, {"step": "Al(CH3)* + Cl* → Al(CH3)Cl*", "times": "3/2", "rev-vdW-DF2": [0.06, 0.14, 10.9, 11.2, 11.4], "r²SCAN+rVV10": [0.17, 0.2, 10.3, 10.6, 10.9], "optB88-vdW": [-0.01, 0.1, 11.4, 11.5, 11.7], "RPBE": [-0.04, 0.1, 11.3, 11.5, 11.6], "bonds_at_the_saddle": "Al–Cl 2.71 Å", "log10_prefactor": 12.4}, {"step": "Al(CH3)Cl* + Cl* → Al(CH3)Cl2*", "times": "3/2", "note": "Its lowest proposed path had no saddle. Any further barrier is the height of a pose on that path over the lowest one.", "rev-vdW-DF2": [0.07, 0.09, 12.2, 12.4, 12.6], "r²SCAN+rVV10": [0.06, 0.06, 12.3, 12.5, 12.7], "optB88-vdW": [0.06, 0.09, 12.4, 12.6, 12.7], "RPBE": [0.1, 0.14, 11.9, 12.2, 12.4], "log10_prefactor": 13.2}, {"step": "Al(CH3)Cl2* → Al(CH3)Cl2(g)", "times": "3/2", "rev-vdW-DF2": [1.82, 1.82, -1.9, 1.3, 3.5], "r²SCAN+rVV10": [2.07, 2.07, -4.5, -0.9, 1.7], "optB88-vdW": [1.8, 1.8, -1.6, 1.5, 3.7], "RPBE": [0.76, 0.76, 9.4, 10.7, 11.5], "log10_prefactor": 17.3}, {"step": "Rh* → Rh(s)", "reaction_energy_eV": {"rev-vdW-DF2": -1.04, "r²SCAN+rVV10": -1.07, "optB88-vdW": -0.93, "RPBE": -0.76}}]}, {"dose": "AlH(CH3)2", "sum": "3/4 [AlH(CH3)2]2(g) → 3/2 Al(CH3)* + 3/2 CH4(g)", "steps": [{"step": "[AlH(CH3)2]2(g) → 2 AlH(CH3)2*", "times": "3/4", "rev-vdW-DF2": [-3.31, 0.0, 4.8, 4.4, 2.9], "r²SCAN+rVV10": [-3.69, 0.0, 4.9, 4.8, 4.2], "optB88-vdW": [-3.16, 0.0, 4.8, 4.5, 3.1], "RPBE": [-2.02, 0.0, 4.7, 3.1, 1.5]}, {"step": "AlH(CH3)2* → Al(CH3)2* + H*", "times": "3/2", "rev-vdW-DF2": [0.02, 0.05, 12.3, 12.4, 12.4], "r²SCAN+rVV10": [-0.07, 0.05, 13.0, 13.1, 13.1], "optB88-vdW": [0.12, 0.12, 11.2, 11.4, 11.6], "RPBE": [0.13, 0.13, 11.1, 11.4, 11.6], "bonds_at_the_saddle": "Al–H 2.67 Å", "log10_prefactor": 12.8}, {"step": "Al(CH3)2Cl* → Al(CH3)Cl* + CH3*", "times": "3/2", "rev-vdW-DF2": [-0.15, 0.0, 12.8, 12.8, 12.7], "r²SCAN+rVV10": [-0.18, 0.02, 12.6, 12.6, 12.6], "optB88-vdW": [-0.11, 0.01, 12.7, 12.7, 12.7], "RPBE": [-0.16, 0.02, 12.6, 12.6, 12.6], "bonds_at_the_saddle": "Al–C 2.68 Å", "log10_prefactor": 12.8}, {"step": "Al(CH3)Cl* → Al(CH3)* + Cl*", "times": "3/2", "rev-vdW-DF2": [-0.06, 0.08, 11.8, 11.9, 12.0], "r²SCAN+rVV10": [-0.17, 0.03, 12.3, 12.4, 12.4], "optB88-vdW": [0.01, 0.11, 11.5, 11.7, 11.8], "RPBE": [0.04, 0.14, 11.1, 11.3, 11.5], "bonds_at_the_saddle": "Al–Cl 2.71 Å", "log10_prefactor": 12.6}, {"step": "Al(CH3)2* + Cl* → Al(CH3)2Cl*", "times": "3/2", "rev-vdW-DF2": [-0.08, 0.01, 12.2, 12.2, 12.2], "r²SCAN+rVV10": [0.01, 0.04, 11.8, 11.9, 12.0], "optB88-vdW": [-0.14, 0.0, 12.5, 12.5, 12.5], "RPBE": [-0.13, 0.02, 12.1, 12.1, 12.1], "bonds_at_the_saddle": "Al–Cl 2.86 Å", "log10_prefactor": 12.3}, {"step": "CH3* + H* → CH4*", "times": "3/2", "rev-vdW-DF2": [-0.16, 0.65, 6.6, 7.9, 8.8], "r²SCAN+rVV10": [0.01, 0.78, 5.1, 6.7, 7.8], "optB88-vdW": [-0.31, 0.62, 6.9, 8.2, 9.1], "RPBE": [-0.58, 0.51, 8.0, 9.1, 9.8], "bonds_at_the_saddle": "C–H 1.60 Å", "log10_prefactor": 13.6}, {"step": "CH4* → CH4(g)", "times": "3/2", "rev-vdW-DF2": [0.12, 0.12, 11.4, 11.4, 11.4], "r²SCAN+rVV10": [0.15, 0.15, 11.1, 11.2, 11.2], "optB88-vdW": [0.16, 0.16, 11.0, 11.1, 11.1], "RPBE": [-0.07, 0.0, 13.0, 13.1, 12.8], "log10_prefactor": 12.5}]}]}, "competing_reactions": {"fastest_steps_of_each_reactant_and_ligand": {"RhCl3*": [{"step": "RhCl3* + Al* → RhCl2* + AlCl*", "note": "Its lowest proposed path had no saddle. Any further barrier is the height of a pose on that path over the lowest one.", "rev-vdW-DF2": [-1.7, 0.0, 13.0, 13.1, 13.1], "r²SCAN+rVV10": [-1.72, 0.0, 13.0, 13.1, 13.1], "optB88-vdW": [-1.74, 0.0, 13.0, 13.1, 13.1], "RPBE": [-2.14, 0.0, 13.0, 13.1, 13.1], "log10_prefactor": 13.1}, {"step": "RhCl3* → RhCl2* + Cl*", "rev-vdW-DF2": [-0.93, 0.08, 11.8, 11.9, 12.0], "r²SCAN+rVV10": [-0.91, 10.1, 10.5, 10.8], "optB88-vdW": [-0.92, 0.06, 12.0, 12.1, 12.2], "RPBE": [-0.97, 0.05, 12.1, 12.2, 12.2], "bonds_at_the_saddle": "Rh–Cl 3.06 Å", "log10_prefactor": 12.6}, {"step": "RhCl3* + Al(CH3)2* → Al(CH3)2Cl* + RhCl2*", "note": "Its lowest proposed path had no saddle. Any further barrier is the height of a pose on that path over the lowest one.", "rev-vdW-DF2": [-1.01, 0.03, 11.5, 11.6, 11.7], "r²SCAN+rVV10": [-0.9, 0.07, 11.1, 11.2, 11.3], "optB88-vdW": [-1.06, 0.03, 11.6, 11.6, 11.7], "RPBE": [-1.1, 9.3, 9.7, 10.1], "log10_prefactor": 11.9}, {"step": "RhCl3* → RhCl3(g)", "rev-vdW-DF2": [4.64, 4.64, -30.7, -22.3, -16.4], "r²SCAN+rVV10": [4.97, 4.97, -34.2, -25.2, -18.9], "optB88-vdW": [4.6, 4.6, -30.3, -21.9, -16.1], "RPBE": [3.01, 3.01, -13.3, -7.9, -4.2], "log10_prefactor": 18.5}], "AlH(CH3)2*": [{"step": "AlH(CH3)2* → Al(CH3)2* + H*", "values": "as above"}, {"step": "AlH(CH3)2* + RhCl3* → AlH(CH3)2Cl* + RhCl2*", "note": "Its top is the highest of several saddles.", "rev-vdW-DF2": [-0.98, 0.14, 10.5, 10.7, 10.9], "r²SCAN+rVV10": [-0.98, 0.23, 9.4, 9.9, 10.2], "optB88-vdW": [-0.93, 0.1, 10.9, 11.1, 11.2], "RPBE": [-0.95, 0.22, 9.6, 10.0, 10.3], "bonds_at_the_saddle": "Rh–Cl 2.38 Å, Al–Cl 3.32 Å", "log10_prefactor": 11.9}, {"step": "AlH(CH3)2* → AlH(CH3)* + CH3*", "note": "Its top isn't a converged saddle, but is held where a learned potential's was.", "rev-vdW-DF2": [-0.19, 9.4, 9.8, 10.1], "r²SCAN+rVV10": [-0.35, 0.14, 10.4, 10.7, 10.9], "optB88-vdW": [-0.06, 0.29, 8.9, 9.4, 9.8], "RPBE": [-0.05, 0.38, 7.9, 8.6, 9.1], "log10_prefactor": 11.9}, {"step": "AlH(CH3)2* → AlH(CH3)2(g)", "rev-vdW-DF2": [2.43, 2.43, -8.3, -4.0, -1.0], "r²SCAN+rVV10": [2.72, 2.72, -11.4, -6.5, -3.1], "optB88-vdW": [2.36, 2.36, -7.6, -3.4, -0.5], "RPBE": [1.69, 1.69, -0.5, 2.5, 4.6], "log10_prefactor": 17.4}], "CH3*": [{"step": "CH3* → CH2* + H*", "rev-vdW-DF2": [0.26, 0.64, 7.1, 8.1, 8.9], "r²SCAN+rVV10": [0.29, 0.7, 6.5, 7.6, 8.4], "optB88-vdW": [0.32, 0.71, 6.4, 7.5, 8.4], "RPBE": [0.34, 0.7, 6.5, 7.7, 8.5], "bonds_at_the_saddle": "C–H 1.73 Å", "log10_prefactor": 13.8}, {"step": "CH3* → CH3(g)", "rev-vdW-DF2": [1.93, 1.93, -3.2, 0.2, 2.5], "r²SCAN+rVV10": [1.9, 1.9, -2.9, 0.4, 2.7], "optB88-vdW": [1.83, 1.83, -2.2, 1.0, 3.3], "RPBE": [1.36, 1.36, 2.9, 5.2, 6.8], "log10_prefactor": 17.1}]}, "the_precursor_alone": {"about": "One dose and purge of the precursor on the clean face at 400 °C, in rev-vdW-DF2's simulation.", "gases_given_off_less_taken_up_per_nm2": {"Cl2(g)": 7500, "[RhCl3]2(g)": -2000, "RhCl3(g)": -1000, "AlCl3(g)": 7.5, "Cl(g)": 0.049}, "left_on_each_nm2": {"Cl*": 7.9, "Rh*": 0.53}, "doubt": "For its gases to leave at 400 °C, the model's crowding has to weaken their binding: Cl2's by at least 2.0 eV. On a real face they may stay, or react in another way.", "one_of_its_routes": "[RhCl3]2(g) → 2 Rh(s) + 3 Cl2(g)", "steps": [{"step": "[RhCl3]2(g) → 2 RhCl3*", "values": "as above"}, {"step": "RhCl3* → RhCl2* + Cl*, with no saddle by assumption", "times": "2", "values": "as above"}, {"step": "RhCl2* → RhCl* + Cl*", "times": "2", "values": "as above"}, {"step": "RhCl* → Rh* + Cl*", "times": "2", "values": "as above"}, {"step": "2 Cl* → Cl2(g)", "times": "3", "note": "No minimum was found for Cl2*, whose pieces stand for it.", "rev-vdW-DF2": [4.26, 4.26, -29.3, -21.6, -16.1], "r²SCAN+rVV10": [4.77, 4.77, -34.7, -26.0, -19.9], "optB88-vdW": [4.27, 4.27, -29.4, -21.6, -16.2], "RPBE": [3.41, 3.41, -20.3, -14.1, -9.8], "log10_prefactor": 15.9}, {"step": "Rh* → Rh(s)", "times": "2", "values": "as above"}]}, "by_thermodynamics": {"about": "Each reactant's most favourable overall reaction by itself or with the film, whatever its rate, among the calculated solids and this network's gases, by rev-vdW-DF2's free energy at 300 °C.", "RhCl3": {"reaction": "2 RhAl(s) + [RhCl3]2(g) → 2 AlCl3(s) + 4 Rh(s)", "electronic energy, and free energy at 200, 300 and 400 °C with each gas at 1 bar, in eV": {"rev-vdW-DF2": [-7.65, -6.23, -5.95, -5.68], "r²SCAN+rVV10": [-7.71, -6.3, -6.02, -5.75], "optB88-vdW": [-8.08, -6.66, -6.38, -6.11], "RPBE": [-4.9, -3.49, -3.21, -2.94]}, "agreement": "The functionals agree on the sign at 300 °C, where they differ by up to 3.17 eV, or 59% of its mean size."}, "AlH(CH3)2": {"reaction": "4/9 RhAl(s) + AlH(CH3)2(g) → 2/9 Rh2Al5(s) + 1/12 Al4C3(s) + 7/4 CH4(g)", "electronic energy, and free energy at 200, 300 and 400 °C with each gas at 1 bar, in eV": {"rev-vdW-DF2": [-1.83, -1.83, -1.86, -1.87], "r²SCAN+rVV10": [-1.99, -1.99, -2.01, -2.03], "optB88-vdW": [-1.73, -1.73, -1.75, -1.77], "RPBE": [-1.73, -1.73, -1.75, -1.77]}, "agreement": "The functionals agree on the sign at 300 °C, where they differ by up to 0.26 eV, or 14% of its mean size."}}, "decomposition_in_the_gas": {"method": "Single points in Gaussian bases in our DFT code, on PBE0-D3(BJ) structures, for the single steps that a search with the learned potential OrbMol-v2 found likeliest. Saddles have transition-state theory's rates, and bonds that break without one a ceiling, from rejoining at every collision. The rates are for 10 Pa of the vapour in 100 Pa of N2, and are forward ones alone, so less is lost where the products rejoin. Surfaces, chains and routes of several steps aren't counted, and can be far faster. Against 5 measured rates of silanes' and aluminium alkyls' eliminations at high pressure, the rates were off by a mean factor of 18.1 in ωB97M-V, 19.8 in PBE0-D3(BJ) and 86.0 in r²SCAN-D4. As free-energy barriers, in ωB97M-V, 8 differences between them of over 0.2 eV (0.68 on average) were 29% off, and 100% had the right sign. So ωB97M-V missed our pass mark (tenfold, with differences under 50% off and 85% right in sign). No transition metal's rate was checked, nor the slowing at low pressure. These rates aren't in the simulation.", "RhCl3": {"fastest_at_400_°C": "RhCl3 → RhCl2 + Cl", "doubts": ["These are the rates of the route through single RhCl3 alone, and neither the vapour's rate nor a ceiling on it: at 300 °C it's mostly oligomers, which may decompose far faster by themselves.", "Some of these results are doubtful; see the notes after them."], "log10 of the calculated channels' forward rate per second at 200, 300 and 400 °C": {"ωB97M-V": [-12.2, -7.0, -3.5], "PBE0-D3(BJ)": [-12.3, -7.2, -3.6], "r²SCAN-D4": [-15.4, -9.7, -5.8], "ωB97M(2)": [-15.4, -9.7, -5.7], "CCSD(T)": [-13.5, -8.1, -4.4]}, "notes_on_the_results": {"doubts": ["The splitting of Rh2Cl6 isn't counted as decomposition. In ωB97M-V, under 0.1% of the formula units in 10 Pa are single RhCl3 at 100 °C, and 17.1% at 400 °C. The total lacks their reactions with each other, and the oligomers' own channels.", "The fastest channel, RhCl3 → RhCl2 + Cl, needs a change of spin, so its real rate may be lower by many powers of ten."]}}, "AlH(CH3)2": {"fastest_at_400_°C": "AlH(CH3)2 → AlH(CH3) + CH3", "log10 of a ceiling on the calculated channels' forward rate per second at 200, 300 and 400 °C": {"ωB97M-V": [-20.9, -14.0, -9.5], "PBE0-D3(BJ)": [-19.9, -12.5, -7.8], "r²SCAN-D4": [-18.8, -11.5, -6.9], "ωB97M(2)": [-21.1, -13.9, -9.3], "CCSD(T)": [-20.2, -13.2, -8.7]}, "notes_on_the_results": {"doubts": ["The splitting of Al2H2(CH3)4 or Al3H3(CH3)6 isn't counted as decomposition. In ωB97M-V, under 0.1% of the formula units in 10 Pa are single AlH(CH3)2 at 100 °C, and 99.9% at 400 °C. The total lacks their reactions with each other, and the oligomers' own channels."]}}}}, "simulated_growth": {"about": "Simulated every 25 °C. Growth is the metal's atoms a nm² in the last cycle, and counts from 0.15. It's unlimited, as in chemical vapour deposition, if it's over 30 or if a dose of the precursor by itself still deposits over a quarter as much after 200 to 1,900 s of it, on the shared steps, which lack any traps or routes that this cycle's add. That deposit may then still be changing, by tenfold or more. What one reactant deposits otherwise is named at about that share, and etching is a net loss of the metal. Such rates assume an endless supply of gas. Self-limited growth needn't be saturated, since the cycle may clear the residues that stop a reactant by itself. A window is where growth is self-limited, the metal's share of the deposit is within 9 at.% of the film's, the precursor doesn't go on depositing with its residues, and no foreign solid is named. One is named only if it's favoured at the end of every dose (in unlimited growth, of the precursor's), among the elements and the incomplete set of compounds, nearly all binary, that were calculated. The face also has to hold over one atom a nm² of each of its foreign elements, even if only in whole ligands, so a solid may be favoured within a window too. Of several, the one that gains most for each of its atoms is named, though another may be more stable. Where the cycles swing, and no solid passes that test in all of them, one that passes it in over half of them is named. All four functionals put every checked deposition from a halide, a carbonyl or RuO4 too far uphill, by about half of its enthalpy's mean size, so a lack of growth, or etching, may be false even where they agree.", "doubt": "Any metal from the precursor by itself grows at this compound face's rates, though it would soon cover the face, so such growth may be false. In rev-vdW-DF2, if it is as volatile as RhI3, RhCl3's dose is over 10,000 times its vapour pressure at 50 to 575 °C, so it would probably just condense there. The model doesn't let it, so any growth there may be false. Near or below the simulated amounts of Cl*, DFT's layers rebuild the face or react, so their saturation is unsure, and a real face may go on reacting.", "rev-vdW-DF2": {"outcomes": {"50 °C": "self-limited growth, off the film's composition, with solid C favoured", "75 °C": "self-limited growth, off the film's composition", "100 to 200 °C": "self-limited growth, off the film's composition, with solid C favoured", "225 to 250 °C": "unlimited growth, off the film's composition, with solid C favoured", "275 to 350 °C": "unlimited growth, off the film's composition, with solid C favoured; the co-reactant by itself, from the clean face, goes on depositing its own metal", "375 to 425 °C": "unlimited growth, with solid C favoured; the co-reactant by itself, from the clean face, goes on depositing its own metal", "450 to 650 °C": "unlimited growth, off the film's composition, with solid C favoured; the co-reactant by itself, from the clean face, goes on depositing its own metal"}, "°C": [100, 150, 200, 250, 300, 350, 400], "Rh in a cycle": [8.2, 6.7, 6.9, 14, 76, 490, 2400], "Al in a cycle": [0.47, 0.71, 0.12, 2.6, 36, 330, 2400], "Rh from the precursor alone": [0.021, 0.079, 0.93, 15, 150, 1000, 5000], "atoms from AlH(CH3)2 alone, in one dose after a long exposure of the clean face": [0, 0, 0.11, 2.3, 34, 330, 2400]}, "r²SCAN+rVV10": {"outcomes": {"50 °C": "no growth of RhAl", "75 to 100 °C": "self-limited growth, off the film's composition", "125 °C": "self-limited growth, off the film's composition, with solid C favoured", "150 °C": "self-limited growth, off the film's composition", "175 to 275 °C": "self-limited growth, off the film's composition, with solid C favoured", "300 °C": "unlimited growth, off the film's composition, with solid C favoured; the co-reactant by itself, from the clean face, goes on depositing its own metal", "325 to 350 °C": "unlimited growth, with solid C favoured; the co-reactant by itself, from the clean face, goes on depositing its own metal", "375 to 650 °C": "unlimited growth, off the film's composition, with solid C favoured; the co-reactant by itself, from the clean face, goes on depositing its own metal"}, "°C": [100, 150, 200, 250, 300, 350, 400], "Rh in a cycle": [8.0, 8.1, 3.4, 6.7, 8.0, 31, 140], "Al in a cycle": [0.055, 0.66, 1.6, 0.28, 4.5, 32, 300], "Rh from the precursor alone": [0, 0.029, 0.019, 0.38, 4.6, 42, 260], "atoms from AlH(CH3)2 alone, in one dose after a long exposure of the clean face": [0, 0, 0, 0.22, 3.3, 38, 320], "at_50_°C_where_the_cycles_give_no_growth": {"left_on_each_nm2": {"Al(CH3)*": 7.7, "RhCl2*": 3.5, "H*": 1.1, "AlH(CH3)*": 0.19}, "most_limiting_step": "RhCl2* → RhCl* + Cl*, in the dose and purge of AlH(CH3)2. Its barrier on the bare face is 0.36 eV. Made ten times faster both ways, it raises the growth a few cycles later from 1.4e-06 to 1.5e-05, the most of 1 tried that pile up no residue. Over the last 20 of 200 more cycles the mean growth is 1.8e-05 with that haste, and 1.3e-06 without."}}, "optB88-vdW": {"outcomes": {"50 to 200 °C": "self-limited growth, off the film's composition, with solid C favoured", "225 to 250 °C": "unlimited growth, off the film's composition, with solid C favoured", "275 to 325 °C": "unlimited growth, off the film's composition, with solid C favoured; the co-reactant by itself, from the clean face, goes on depositing its own metal", "350 to 425 °C": "unlimited growth, with solid C favoured; the co-reactant by itself, from the clean face, goes on depositing its own metal", "450 to 650 °C": "unlimited growth, off the film's composition, with solid C favoured; the co-reactant by itself, from the clean face, goes on depositing its own metal"}, "°C": [100, 150, 200, 250, 300, 350, 400], "Rh in a cycle": [7.9, 7.8, 7.1, 12, 64, 420, 2000], "Al in a cycle": [0.14, 0.34, 0.071, 1.4, 28, 290, 2100], "Rh from the precursor alone": [0, 0.02, 0.48, 8.3, 89, 640, 3200], "atoms from AlH(CH3)2 alone, in one dose after a long exposure of the clean face": [0, 0, 0.081, 1.8, 28, 240, 1400]}, "RPBE": {"outcomes": {"50 to 150 °C": "self-limited growth, off the film's composition", "175 to 600 °C": "unlimited growth, off the film's composition, with solid C favoured", "625 to 650 °C": "unlimited growth, off the film's composition, with solid C favoured; the co-reactant by itself, from the clean face, goes on depositing its own metal"}, "°C": [100, 150, 200, 250, 300, 350, 400], "Rh in a cycle": [6.6, 8.6, 27, 110, 520, 1900, 5300], "Al in a cycle": [0, 0, 0, 0, 0.057, 0.94, 9.6], "Rh from the precursor alone": [0.064, 2.1, 33, 250, 1300, 4900, 14000], "atoms from AlH(CH3)2 alone, in one dose after a long exposure of the clean face": [0, 0, 0, 0, 0.071, 0.94, 7.3], "still_changing_in_the_last_cycle": "200 to 225 °C"}, "rev-vdW-DF2, if every adsorbate crowds every other": {"50 °C": "no growth of RhAl, with solid AlCl3 favoured", "75 to 125 °C": "no growth of RhAl", "150 °C": "no growth of RhAl, with solid C favoured", "175 °C": "unlimited growth, with solid C favoured", "200 °C": "self-limited growth, off the film's composition", "225 to 250 °C": "unlimited growth, off the film's composition", "275 to 425 °C": "unlimited growth, off the film's composition, with solid C favoured", "450 °C": "unlimited growth, with solid C favoured", "475 °C": "unlimited growth", "500 to 550 °C": "unlimited growth, with solid C favoured", "575 to 625 °C": "unlimited growth, off the film's composition, with solid C favoured", "650 °C": "unlimited growth, off the film's composition"}, "rev-vdW-DF2, if a metal atom can join or leave the film with one halogen, as at a kink": {"50 °C": "self-limited growth, off the film's composition, with solid C favoured", "75 to 100 °C": "self-limited growth, off the film's composition", "125 to 175 °C": "self-limited growth, off the film's composition, with solid C favoured", "200 to 300 °C": "unlimited growth, off the film's composition, with solid C favoured", "325 to 400 °C": "unlimited growth, off the film's composition, with solid C favoured; the co-reactant by itself, from the clean face, goes on depositing its own metal", "425 to 475 °C": "unlimited growth, with solid C favoured; the co-reactant by itself, from the clean face, goes on depositing its own metal", "500 to 650 °C": "unlimited growth, off the film's composition, with solid C favoured; the co-reactant by itself, from the clean face, goes on depositing its own metal"}}, "one_simulated_cycle": {"about": "Cycle 100 of rev-vdW-DF2's simulation at 125 °C, on each nm². Only the largest amounts are given.", "doses": [{"dose": "RhCl3", "gases_given_off_less_taken_up": {"[RhCl3]2(g)": -4.1, "Al(CH3)Cl2(g)": 3.3, "Al(CH3)2Cl(g)": 1.4, "HCl(g)": 0.71, "CH4(g)": 0.71, "C2H2(g)": 0.58, "C2H4(g)": 0.29}, "left_after_its_purge": {"Cl*": 6.5, "AlCl3*": 3.2, "C2*": 0.59, "C2H2*": 0.054}, "change_in_solids": {"Rh(s)": 8.3}}, {"dose": "AlH(CH3)2", "gases_given_off_less_taken_up": {"Al(CH3)2Cl(g)": 9.9, "[AlH(CH3)2]2(g)": -8.1, "H2(g)": 8.0, "CH4(g)": 4.6, "Al(CH3)Cl2(g)": 3.1, "AlH(CH3)2(g)": -2.9, "Al(CH3)3(g)": 0.84}, "left_after_its_purge": {"Al(CH3)*": 7.9, "C2*": 0.59, "C2H2*": 0.39}, "change_in_solids": {"RhAl(s)": 0.77, "Rh(s)": -0.77}}], "atoms_still_piling_up_in_each_cycle": {"C": 0.0054}}, "simulated_window_up_to_400_°C": {"rev-vdW-DF2": "none", "r²SCAN+rVV10": "none", "optB88-vdW": "none", "RPBE": "none", "agreement": "No functional has one.", "rev-vdW-DF2, if every adsorbate crowds every other": "none", "rev-vdW-DF2, if a metal atom can join or leave the film with one halogen, as at a kink": "none", "self-limited growth, without the window's other conditions": {"rev-vdW-DF2": "50 to 200 °C", "r²SCAN+rVV10": "75 to 275 °C", "optB88-vdW": "50 to 200 °C", "RPBE": "50 to 150 °C"}}}